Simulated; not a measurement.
{"formula": "RbPtOsO6", "space_group": "Imma", "property": "orbital make-up of the electronic states", "method": {"name": "r²SCAN, with Löwdin's projections of the states", "program": "our DFT code", "known_error": "In our tests on 61 crystals, our DFT code and VASP agreed within 0.05 eV on a centre and 1 point on a share nine times in ten, but another choice of orbitals often changes a share by 10 to 60% of itself, and typically moves a centre by 0.1 eV, or by 0.3 for an early metal's d and 0.7 for a metal's p."}, "notes": ["Our DFT code projects the states on free atoms' orbitals, made orthogonal by Löwdin's method, and our own script averages over energy, so counts and shares are approximate.", "A shell's centre is the mean energy of the middle 80% of its filled states, over all its element's atoms, and its marks are the means around their 10% and 90% points. Its count includes its share of the bonds, so a formally empty shell has one too.", "What a shell has below the lowest energy that is counted, as in the 2s bands of N, O and F, is left out, so its count can be short.", "Energies are from the Fermi level, and states are counted down to −12 eV, or −17 for Rb 4p. A shell may have gaps between its marks, so its centre is a mean and needn't be a level. Weight in a distant band can pull a mark far out, and the centre too.", "Densities of states are of both spins, and are converged to about 5%, except beside narrow peaks and in dips. Those at the Fermi level are averaged over about 0.1 eV, so beside a steep edge they take in its tail.", "The empty d shell of Rb isn't projected on, though those of Ca, Sr and Ba are. So the other atoms' figures take in part of that weight, and can read up to about a fifth higher than they would beside one of those three.", "The rest of the states lies in shells that aren't named, such as most elements' outer s, or in no orbital, as between the atoms. Most metals' empty p shells aren't projected on, so their neighbours' counts and shares take in part of that weight.", "These states are calculated without spin–orbit coupling, which would split Os 5d, Pt 5d and Rb 4p.", "The remaining notes are on the crystal's structure and ground state.", "Without a U, r²SCAN can turn an insulating oxide or halide with moments into a metal.", "r²SCAN can give a metal moments that are too large, or that the real one lacks, and can choose the wrong order."], "caution": "The crystal's structure or ground state is in some doubt; see the notes after the results.", "values": {"filled_shells": {"Rb 4p": {"electrons_per_atom": 6.0, "centre_eV": -9.86, "lower_mark_eV": -10.0, "upper_mark_eV": -9.8}, "Pt 5d": {"electrons_per_atom": 7.5, "centre_eV": -4.31, "lower_mark_eV": -7.6, "upper_mark_eV": -0.9}, "Os 5d": {"electrons_per_atom": 5.0, "centre_eV": -5.81, "lower_mark_eV": -8.5, "upper_mark_eV": -0.9}, "O 2p": {"electrons_per_atom": 4.8, "centre_eV": -3.94, "lower_mark_eV": -7.6, "upper_mark_eV": -1.2}}, "states_at_the_fermi_level_per_eV_per_atom": 0.37, "mean_states_per_eV_per_atom_in_ranges_from_the_fermi_level": {"−1.5 to 0 eV": 0.51, "−0.3 to 0 eV": 0.39, "0 to 0.3 eV": 0.24, "0 to 1.5 eV": 0.37}, "shares_at_the_fermi_level_percent": {"O 2p": 51, "Os 5d": 35, "Pt 5d": 10, "the rest": 4}, "states_at_the_fermi_level_per_eV_per_atom_of_its_element": {"Pt 5d": 0.33, "Os 5d": 1.19, "O 2p": 0.29}}, "structure": {"cell": {"a": 7.039, "b": 7.231, "c": 10.043}, "sites": [["Rb", "4e", 0, 0.25, 0.6299], ["Pt", "4c", 0.25, 0.25, 0.25], ["Os", "4a", 0, 0, 0], ["O", "4e", 0, 0.25, 0.3359], ["O", "4e", 0, 0.25, 0.954], ["O", "16j", 0.189, 0.0414, 0.1274]], "relaxed_in": "r²SCAN", "starting_structure": "a calculated one from the Alexandria database"}, "ground_state": {"method": "r²SCAN", "program": "our DFT code", "energy_above_hull_meV_per_atom": 47, "magnetic_order": "ferromagnetic", "kind_of_order_is_decided_in_this_method": false}, "notes_on_the_results": {"notes": ["Within 1.5 eV of the Fermi level the density of states, per eV and atom and averaged over about 0.1 eV, is highest (0.90) at −1.20 eV. It stays above half of that from −1.43 to −0.68 eV. Within 1.5 eV of the Fermi level it is lowest (0.075) at the upper end of that range.", "The remaining notes are on the crystal's structure and ground state.", "The magnetic order is undecided, since the lowest states are too close to rank with confidence."]}, "run_times": {"this_property": ["Our DFT code, r²SCAN single point with density of states, 2 runs (18 atoms, 12×12×12 k-mesh for the density of states, spin-polarised): 2.1 min (6×6×6 k-mesh) and 3.9 min (10×10×10 k-mesh) on 16 vCPUs (Intel Xeon)."]}}